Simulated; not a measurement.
{"formula": "TiPtSi", "space_group": "Pnma", "property": "surface energy and work function", "of": {"face": "(1 0 0)", "termination": "Ti, with Pt at 0.77 Å beneath it as cut"}, "method": {"name": "r²SCAN on a slab", "program": "dft", "known_error": "In our r²SCAN tests, work functions were 0.2 eV too low on average and up to 0.7 (37 faces of 16 crystals), and five elements' mean surface energies within 21% of measurement; compounds' are untested."}, "notes": ["The surface stress is rough: in our test on one face of a metal, it went from 0.8 to 1.9 N/m with the mesh and the thickness.", "The cut breaks 21.5 Ti–Pt (2.91 to 2.98 Å), 14.4 Ti–Si (2.65 Å), 14.4 Ti–Ti (3.20 to 3.37 Å), 7.2 Pt–Pt (2.84 Å) and 7.2 Pt–Si (2.51 Å) bonds per nm², for the two new faces together.", "The slab is bare and stoichiometric. A learned potential (PET-OMat) chose its cut and starting positions, from which r²SCAN relaxed it. A reconstruction may have been missed, and no other thickness was tried.", "The values leave out spin–orbit coupling."], "caution": "The crystal's structure or ground state is in some doubt; see the notes after the results.", "values": {"surface_energy_J_per_m2": 2.42, "work_function_eV": 3.12, "tensile_surface_stress_averaged_over_directions_N_per_m": -1.5, "outer_atoms_move_out_from_slab_middle_A": {"Ti": -0.34}}, "structure": {"cell": {"a": 6.352, "b": 3.792, "c": 7.346}, "sites": [["Ti", "4c", 0.0267, 0.25, 0.1739], ["Pt", "4c", 0.1478, 0.25, 0.5657], ["Si", "4c", 0.258, 0.25, 0.8763]], "relaxed_in": "r²SCAN", "starting_structure": "a calculated one from the Materials Project", "slab": {"atoms": 24, "thickness_A": 12.7, "surface_cell": {"a": 3.79, "b": 7.35, "gamma": 90.0}}}, "ground_state": {"method": "r²SCAN", "program": "dft", "energy_above_hull_meV_per_atom": 0, "magnetic_order": "none"}, "notes_on_the_results": {"notes": ["The remaining notes are on the crystal's structure and ground state.", "The ground state's bands, in r²SCAN, touch or overlap only slightly, and that functional can close a real gap."]}, "run_times": {"this_property": ["The learned potential PET-OMat, first guess at the structure, which DFT may not use (12 atoms): 9 s on 4 vCPUs (Intel Xeon).", "The learned potential PET-OMat, screening and relaxations of candidate slabs, 3 runs (at most 112 atoms): from 45 s (1 face) to 3.8 min (13 faces) on 16 vCPUs, summing to 5.7 min.", "r²SCAN relaxation in a fixed cell (60 atoms, 20 k-points, cell with vacuum, 5 steps): 5 s on one H100 GPU.", "r²SCAN relaxation in a fixed cell (24 atoms, 50 k-points, cell with vacuum, 5 steps): 61 s on 4 vCPUs (Intel Xeon 6975P-C).", "r²SCAN single point, 2 runs (cell with vacuum): 17 s (24 atoms, 120 k-points) and 85 s (60 atoms, 48 k-points) on 16 vCPUs.", "r²SCAN single point, 2 runs (12 atoms): 30 s (1,320 k-points) and 1.7 min (1,296 k-points) on 4 vCPUs.", "r²SCAN relaxation in a fixed cell, 2 runs (24 atoms, 60 k-points, cell with vacuum, 5 steps): 29 to 31 s each on 16 vCPUs (AMD EPYC).", "r²SCAN single point, 3 runs: from 11 s (12 atoms, 1,215 k-points) to 28 s (24 atoms, 135 k-points, cell with vacuum) on 16 vCPUs (AMD EPYC), summing to 59 s.", "Together these used 2.7 vCPU-hours and 5 s of an H100.", "These runs were for 4 cuts of its faces together."]}}